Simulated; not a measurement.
{"series": "ZrO2 with 2n Y on cation sites and n anion vacancies, in a cell of 32 formula units, with the dopants filling adjacent cation planes in turn, normal to the polar phase's b axis, stress-free", "what_changes": "the number n", "about": "These values are gathered from the members' own records, and the series may have further members that aren't given here. A pair of members is compared in the methods that have both. The methods disagree on it if two put it in opposite orders, each by more than any stated margin, and it's otherwise too close to tell if one is within that margin. Signs are counted likewise. A percentage is null where the mean size is within the margin. Agreement between methods doesn't show that they're right.", "quantities": [{"quantity": "the monoclinic (P2₁/c) phase's energy over the polar phase's, in meV per formula unit", "methods_and_checks": ["DFT, from structures that the learned potential PET-MAD proposed. Each semilocal functional has its own relaxations, and any other method is a single point on those of r²SCAN+rVV10. The nearest checks against measurements follow, for r²SCAN+rVV10. The tetragonal phase's energy over the monoclinic's at 0 K, against the heats of that change in hot HfO2 and ZrO2: 28% too high on 2 values (mark 30%); the change is 98% off. This missed our marks. Whether the dopants with which one lab found a high remanent polarisation (Y, La, Sr, Ba, Nd, Sm and Er) favour polar over monoclinic HfO2, at 6.25%, more than those with a low one (Al, Ga, In, Mg, Co and Ni): 42 of 42 pairs go the right way. This met our marks. The order within either group wasn't tested. Which way HfO2's phases move with more Y, Sr, Ba, Mg or Ce, against experiment: 5 of 6 go the right way. This met our marks. The wrong one is Mg's."], "members": [{"member": "n = 0 (Zr32O64)", "r²SCAN+rVV10": -34.2, "r²SCAN": -50.4, "PBEsol": -52.7, "LDA": -39.5, "HSE06": -62.7, "RPA@r²SCAN": -39.3}, {"member": "n = 1 (Zr30Y2O63)", "r²SCAN+rVV10": -27.5, "r²SCAN": -43.2, "PBEsol": -45.4, "HSE06": -55.5}, {"member": "n = 2 (Zr28Y4O62)", "note": "Its own record lists a doubt. The cell that is listed as the polar phase is strongly distorted, and lies 34% of the way to the tetragonal phase.", "r²SCAN": -15.0, "PBEsol": -18.7, "LDA": -2.2, "HSE06": -26.1}]}, {"quantity": "the tetragonal (P4₂/nmc) phase's energy over the polar phase's, in meV per formula unit", "methods_and_checks": ["DFT, from structures that the learned potential PET-MAD proposed. Each semilocal functional has its own relaxations, and any other method is a single point on those of r²SCAN+rVV10. The nearest checks against measurements follow, for r²SCAN+rVV10. The tetragonal phase's energy over the monoclinic's at 0 K, against the heats of that change in hot HfO2 and ZrO2: 28% too high on 2 values (mark 30%); the change is 98% off. This missed our marks. Whether the dopants with which one lab found a high remanent polarisation (Y, La, Sr, Ba, Nd, Sm and Er) favour polar over monoclinic HfO2, at 6.25%, more than those with a low one (Al, Ga, In, Mg, Co and Ni): 42 of 42 pairs go the right way. This met our marks. The order within either group wasn't tested. Which way HfO2's phases move with more Y, Sr, Ba, Mg or Ce, against experiment: 5 of 6 go the right way. This met our marks. The wrong one is Mg's."], "members": [{"member": "n = 0 (Zr32O64)", "r²SCAN+rVV10": 26.8, "r²SCAN": 30.4, "PBEsol": 26.0, "LDA": 10.1, "HSE06": 31.7, "RPA@r²SCAN": 24.3}, {"member": "n = 1 (Zr30Y2O63)", "r²SCAN+rVV10": 3.7, "r²SCAN": 9.9, "PBEsol": 3.3, "LDA": -16.4}, {"member": "n = 2 (Zr28Y4O62)", "note": "Its own record lists a doubt. The cell that is listed as the polar phase is strongly distorted, and lies 34% of the way to the tetragonal phase.", "r²SCAN": -14.1, "PBEsol": -20.8, "LDA": -35.6, "HSE06": -13.7}]}, {"quantity": "the polar phase's gap, in eV", "methods_and_checks": ["DFT, from structures that the learned potential PET-MAD proposed. Each semilocal functional has its own relaxations, and any other method is a single point on those of r²SCAN+rVV10. The gap counts a defect's level. The nearest checks against measurements follow. The HSE06 gap, against a film of Hf0.5Zr0.5O2: 6% too high on 1 value (mark 10%). This met our marks."], "members": [{"member": "n = 0 (Zr32O64)", "r²SCAN+rVV10": 4.4, "r²SCAN": 4.4, "PBEsol": 3.87, "LDA": 3.9, "HSE06": 5.52, "G₀W₀@r²SCAN": 5.76}, {"member": "n = 1 (Zr30Y2O63)", "r²SCAN+rVV10": 3.78, "r²SCAN": 3.86, "PBEsol": 3.37, "LDA": 3.34, "HSE06": 4.88}, {"member": "n = 2 (Zr28Y4O62)", "note": "Its own record lists a doubt. The cell that is listed as the polar phase is strongly distorted, and lies 34% of the way to the tetragonal phase.", "r²SCAN+rVV10": 4.25, "r²SCAN": 4.28, "PBEsol": 3.76, "LDA": 3.76, "HSE06": 5.36}], "agreement": {"margin": 0.03, "all methods": {"on_each_member's_sign": {"agree": 3, "disagree": 0}, "on_each_pair's_order": {"agree": 3, "disagree": 0}}, "r²SCAN against r²SCAN+rVV10": {"on_each_member's_sign": {"agree": 3, "disagree": 0}, "on_each_pair's_order": {"agree": 3, "disagree": 0}, "mean_difference": 0.0367, "mean_absolute_difference_as_percent_of_the_mean_size": 0.9, "mean_absolute_difference_in_changes_between_members_as_percent_of_their_mean_size": 12.9}, "PBEsol against r²SCAN+rVV10": {"on_each_member's_sign": {"agree": 3, "disagree": 0}, "on_each_pair's_order": {"agree": 3, "disagree": 0}, "mean_difference": -0.477, "mean_absolute_difference_as_percent_of_the_mean_size": 11.5, "mean_absolute_difference_in_changes_between_members_as_percent_of_their_mean_size": 19.4}, "LDA against r²SCAN+rVV10": {"on_each_member's_sign": {"agree": 3, "disagree": 0}, "on_each_pair's_order": {"agree": 3, "disagree": 0}, "mean_difference": -0.477, "mean_absolute_difference_as_percent_of_the_mean_size": 11.5, "mean_absolute_difference_in_changes_between_members_as_percent_of_their_mean_size": 9.7}, "HSE06 against r²SCAN+rVV10": {"on_each_member's_sign": {"agree": 3, "disagree": 0}, "on_each_pair's_order": {"agree": 3, "disagree": 0}, "mean_difference": 1.11, "mean_absolute_difference_as_percent_of_the_mean_size": 26.8, "mean_absolute_difference_in_changes_between_members_as_percent_of_their_mean_size": 3.2}}}, {"quantity": "the barrier to uniform reversal by the tetragonal structure, in meV per formula unit", "methods_and_checks": ["DFT, from structures that the learned potential PET-MAD proposed. Each semilocal functional has its own relaxations, and any other method is a single point on those of r²SCAN+rVV10. A barrier is its top over the starting state, so it leaves out the larger climb from any lower structure on the way. Barriers have no measured values. The nearest checks against measurements follow, for r²SCAN+rVV10. The steepest slope of a uniform reversal's energy against its polarisation, on the route where it's least, against the coercive fields along c of (111) HfO2 films with Ce, Y or Zr: 7.7 times as large on 5 values (mark 50%). This missed our marks. Films switch by nuclei and moving walls."], "members": [{"member": "n = 0 (Zr32O64)", "r²SCAN+rVV10": 42.2, "r²SCAN": 40.8, "PBEsol": 41.5, "LDA": 39.0, "HSE06": 41.1, "RPA@r²SCAN": 45.6}, {"member": "n = 1 (Zr30Y2O63)", "r²SCAN+rVV10": 25.4, "r²SCAN": 25.2, "PBEsol": 24.8, "LDA": 20.8, "HSE06": 24.8}, {"member": "n = 2 (Zr28Y4O62)", "note": "Its own record lists a doubt. The cell that is listed as the polar phase is strongly distorted, and lies 34% of the way to the tetragonal phase. On the route by the tetragonal structure, in r²SCAN+rVV10, r²SCAN, PBEsol and LDA, an atom ends on another site than its own, as when it fills a vacancy. That hop is part of the route's energies and of the charge that it moves.", "r²SCAN": 12.6, "PBEsol": 10.5, "LDA": 3.6, "HSE06": 13.6}]}, {"quantity": "the barrier to uniform reversal across the cation planes, in meV per formula unit", "methods_and_checks": ["DFT, from structures that the learned potential PET-MAD proposed. Each semilocal functional has its own relaxations, and any other method is a single point on those of r²SCAN+rVV10. A barrier is its top over the starting state, so it leaves out the larger climb from any lower structure on the way. Barriers have no measured values. The nearest checks against measurements follow, for r²SCAN+rVV10. The steepest slope of a uniform reversal's energy against its polarisation, on the route where it's least, against the coercive fields along c of (111) HfO2 films with Ce, Y or Zr: 7.7 times as large on 5 values (mark 50%). This missed our marks. Films switch by nuclei and moving walls."], "members": [{"member": "n = 0 (Zr32O64)", "r²SCAN+rVV10": 129.1, "r²SCAN": 142.4, "PBEsol": 134.8, "LDA": 130.7, "HSE06": 163.8, "RPA@r²SCAN": 144.0}, {"member": "n = 1 (Zr30Y2O63)", "r²SCAN+rVV10": 133.1, "r²SCAN": 144.7, "PBEsol": 137.1, "LDA": 133.7, "HSE06": 166.0}, {"member": "n = 2 (Zr28Y4O62)", "note": "No value, as the reversed state distorted past our own limits for counting it as that phase, or changed its variant."}], "agreement": {"margin": 2.0, "all methods": {"on_each_member's_sign": {"agree": 2, "disagree": 0}, "on_each_pair's_order": {"agree": 1, "disagree": 0}}, "r²SCAN against r²SCAN+rVV10": {"on_each_member's_sign": {"agree": 2, "disagree": 0}, "on_each_pair's_order": {"agree": 1, "disagree": 0}, "mean_difference": 12.5, "mean_absolute_difference_as_percent_of_the_mean_size": 9.5, "mean_absolute_difference_in_changes_between_members_as_percent_of_their_mean_size": 42.5}, "PBEsol against r²SCAN+rVV10": {"on_each_member's_sign": {"agree": 2, "disagree": 0}, "on_each_pair's_order": {"agree": 1, "disagree": 0}, "mean_difference": 4.85, "mean_absolute_difference_as_percent_of_the_mean_size": 3.7, "mean_absolute_difference_in_changes_between_members_as_percent_of_their_mean_size": 42.5}, "LDA against r²SCAN+rVV10": {"on_each_member's_sign": {"agree": 2, "disagree": 0}, "on_each_pair's_order": {"agree": 1, "disagree": 0}, "mean_difference": 1.1, "mean_absolute_difference_as_percent_of_the_mean_size": 0.8, "mean_absolute_difference_in_changes_between_members_as_percent_of_their_mean_size": 25.0}, "HSE06 against r²SCAN+rVV10": {"on_each_member's_sign": {"agree": 2, "disagree": 0}, "on_each_pair's_order": {"agree": 1, "disagree": 0}, "mean_difference": 33.8, "mean_absolute_difference_as_percent_of_the_mean_size": 25.8, "mean_absolute_difference_in_changes_between_members_as_percent_of_their_mean_size": 45.0}}}, {"quantity": "the barrier on the lowest free path found, in meV per formula unit", "methods_and_checks": ["DFT, from structures that the learned potential PET-MAD proposed. Each semilocal functional has its own relaxations, and any other method is a single point on those of r²SCAN+rVV10. A barrier is its top over the starting state, so it leaves out the larger climb from any lower structure on the way. On a free path the rows of atoms needn't reverse in step, so its barrier depends on the cell's size. The main method is r²SCAN+rVV10. The other methods have only the saddle that is highest in the main one. Barriers have no measured values. The nearest checks against measurements follow, for r²SCAN+rVV10. The steepest slope of a uniform reversal's energy against its polarisation, on the route where it's least, against the coercive fields along c of (111) HfO2 films with Ce, Y or Zr: 7.7 times as large on 5 values (mark 50%). This missed our marks. Films switch by nuclei and moving walls."], "members": [{"member": "n = 0 (Zr32O64)", "note": "Its rows are in step at its top.", "r²SCAN+rVV10": 42.2, "r²SCAN": 40.8, "PBEsol": 41.6, "LDA": 38.3, "HSE06": 40.9}, {"member": "n = 1 (Zr30Y2O63)", "r²SCAN+rVV10": 20.8, "r²SCAN": 21.6, "LDA": 13.8, "HSE06": 21.0}, {"member": "n = 2 (Zr28Y4O62)", "note": "Not every route had a reversed state to search towards. The free path began as the route by the tetragonal structure. Its own record lists a doubt. The cell that is listed as the polar phase is strongly distorted, and lies 34% of the way to the tetragonal phase. On the route by the tetragonal structure, in r²SCAN+rVV10, r²SCAN, PBEsol and LDA, an atom ends on another site than its own, as when it fills a vacancy. That hop is part of the route's energies and of the charge that it moves.", "r²SCAN": 6.8, "PBEsol": 4.7, "LDA": 0.5, "HSE06": 7.2}]}, {"quantity": "the polarisation that reverses by the tetragonal structure, in μC/cm²", "methods_and_checks": ["DFT, from structures that the learned potential PET-MAD proposed. Each semilocal functional has its own relaxations, and any other method is a single point on those of r²SCAN+rVV10. The nearest checks against measurements follow, for r²SCAN+rVV10. The polarisation by the tetragonal route, against spontaneous ones inferred from Y-doped HfO2 films: 12% off on 3 values (mark 20%). This met our marks. That polarisation, against √3 times the remanent one of (111) HfO2 films with Ce, Y or Zr: 2.1 times as large on 5 values (mark 20%); the changes are 46% off; 2 of 2 go the right way. This missed our marks. A remanent value counts only the part of a film that is polar and switches."], "members": [{"member": "n = 0 (Zr32O64)", "r²SCAN+rVV10": 53.7, "r²SCAN": 51.7, "PBEsol": 54.5, "LDA": 56.4}, {"member": "n = 1 (Zr30Y2O63)", "r²SCAN+rVV10": 47.9, "r²SCAN": 46.1, "PBEsol": 48.7, "LDA": 50.2}, {"member": "n = 2 (Zr28Y4O62)", "note": "Its own record lists a doubt. The cell that is listed as the polar phase is strongly distorted, and lies 34% of the way to the tetragonal phase. On the route by the tetragonal structure, in r²SCAN+rVV10, r²SCAN, PBEsol and LDA, an atom ends on another site than its own, as when it fills a vacancy. That hop is part of the route's energies and of the charge that it moves.", "r²SCAN": 31.2, "PBEsol": 32.9, "LDA": 31.4}]}, {"quantity": "the polarisation that reverses across the cation planes, in μC/cm²", "methods_and_checks": ["DFT, from structures that the learned potential PET-MAD proposed. Each semilocal functional has its own relaxations, and any other method is a single point on those of r²SCAN+rVV10. The nearest checks against measurements follow, for r²SCAN+rVV10. The polarisation by the tetragonal route, against spontaneous ones inferred from Y-doped HfO2 films: 12% off on 3 values (mark 20%). This met our marks. That polarisation, against √3 times the remanent one of (111) HfO2 films with Ce, Y or Zr: 2.1 times as large on 5 values (mark 20%); the changes are 46% off; 2 of 2 go the right way. This missed our marks. A remanent value counts only the part of a film that is polar and switches."], "members": [{"member": "n = 0 (Zr32O64)", "r²SCAN+rVV10": 66.5, "r²SCAN": 67.8, "PBEsol": 66.2, "LDA": 66.1}, {"member": "n = 1 (Zr30Y2O63)", "r²SCAN+rVV10": 66.4, "r²SCAN": 67.9, "PBEsol": 66.3, "LDA": 66.4}, {"member": "n = 2 (Zr28Y4O62)", "note": "No value, as the reversed state distorted past our own limits for counting it as that phase, or changed its variant."}], "agreement": {"margin": 0.3, "all methods": {"on_each_member's_sign": {"agree": 2, "disagree": 0}, "on_each_pair's_order": {"agree": 0, "disagree": 0, "too_close_to_tell": 1}}, "r²SCAN against r²SCAN+rVV10": {"on_each_member's_sign": {"agree": 2, "disagree": 0}, "on_each_pair's_order": {"agree": 0, "disagree": 0, "too_close_to_tell": 1}, "mean_difference": 1.4, "mean_absolute_difference_as_percent_of_the_mean_size": 2.1, "mean_absolute_difference_in_changes_between_members_as_percent_of_their_mean_size": null}, "PBEsol against r²SCAN+rVV10": {"on_each_member's_sign": {"agree": 2, "disagree": 0}, "on_each_pair's_order": {"agree": 0, "disagree": 0, "too_close_to_tell": 1}, "mean_absolute_difference_as_percent_of_the_mean_size": 0.3, "mean_absolute_difference_in_changes_between_members_as_percent_of_their_mean_size": null}, "LDA against r²SCAN+rVV10": {"on_each_member's_sign": {"agree": 2, "disagree": 0}, "on_each_pair's_order": {"agree": 0, "disagree": 0, "too_close_to_tell": 1}, "mean_absolute_difference_as_percent_of_the_mean_size": 0.3, "mean_absolute_difference_in_changes_between_members_as_percent_of_their_mean_size": null}}}]}